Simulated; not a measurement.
{"formula": "Pd8SbSe2", "space_group": "C2/m", "property": "Mössbauer parameters", "of": {"nucleus": "121Sb"}, "method": {"name": "r²SCAN", "program": "dft", "known_error": "In our tests its isomer shifts missed 16 measured ones by 0.5 mm/s on average, and its quadrupole couplings missed 83 measured ones of various elements, three of them Sb's, by 10% in the median."}, "notes": ["The parameters are for atoms at rest. Velocities are for the γ ray of 37.13 keV. The coupling is eQVzz, for the ground level's tabulated quadrupole moment Q of −543 mb (Stone, IAEA, INDC(NDS)-0833, 2021).", "The isomer shift is against InSb, from the density at the nucleus by a straight line that is fitted to the measured shifts of 16 sites. In our tests that line put InSb itself at +0.47 mm/s, and not at zero. How well it ranks similar crystals hasn't been tested.", "Spin–orbit coupling is left out, which can move the gradients at and beside Sb. In our tests it moved some heavy elements' by next to nothing, and Bi's in Bi₂Se₃ by over half."], "structure": {"cell": {"a": 14.956, "b": 4.078, "c": 6.249, "beta": 109.43}, "sites": [["Pd", "4i", 0.0908, 0, 0.46], ["Pd", "4i", 0.1808, 0, 0.9434], ["Pd", "4i", 0.3635, 0, 0.7966], ["Pd", "4i", 0.4593, 0, 0.2615], ["Sb", "2a", 0, 0, 0], ["Se", "4i", 0.3092, 0, 0.3437]], "relaxed_in": "r²SCAN", "starting_structure": "a calculated one from the Alexandria database"}, "values": {"sites": {"Sb": {"isomer_shift_mm_per_s": 1.02, "quadrupole_coupling_mm_per_s": 1.93, "Vzz_1e21_V_per_m2": -4.4, "asymmetry": 0.06, "Vzz_axis": "towards a neighbouring Pd"}}}, "ground_state": {"method": "r²SCAN", "program": "dft", "energy_above_hull_meV_per_atom": 59, "magnetic_order": "none"}, "notes_on_the_results": {"notes": ["By Löwdin's projections, Sb's valence shell holds 1.58 s and 3.12 p electrons, of which the p orbital along the axis of Vzz holds 1.05 electrons, and the two across it 1.03 each on average. These counts move charge from anions to cations, so they compare only between sites with like neighbours, and to about 0.03 electron. In our tests an imbalance of under 0.2 electron followed the gradient poorly. In a few test crystals an s electron was worth about −19 mm/s of shift, and a p electron +1."]}, "run_times": {"this_property": ["r²SCAN single point with electric field gradients, 2 runs (11 atoms): 9 s (512 k-points) and 42 s (1,080 k-points) on 16 vCPUs.", "r²SCAN single point (11 atoms, 512 k-points): 31 s on 16 vCPUs (Intel Xeon).", "Together these used 22 vCPU-minutes."]}}